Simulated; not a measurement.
{"formula": "Co3V(PO4)4", "space_group": "Pm", "property": "electric field gradients and quadrupole couplings", "method": {"name": "r²SCAN+U (U = 2.3 eV on Co and 1 eV on V)", "program": "dft", "known_error": "In our tests on 74 crystals, none a known magnet or with a U, 83 quadrupole couplings lay typically 10% from the measured ones, but small ones can be far off, and in four salts with nearly degenerate d orbitals Fe's Mössbauer splittings were mostly 1.6 to 3 times too large."}, "notes": ["The gradients are for atoms at rest. Vzz is the tensor's principal value of largest size. A coupling is the size of eQVzz/h, for the isotope's tabulated quadrupole moment Q (Stone, IAEA, INDC(NDS)-0833, 2021). A site's number counts its element's sites in the structure's order.", "The gradients are those of the magnetic state, whose order, uneven filling of the orbitals or slight distortion can give a site a gradient or an asymmetry that the structure's symmetry forbids. Where it makes a site's atoms differ, the largest is given. An NQR line leaves out the hyperfine field of that order, which would split it.", "The remaining notes are on the crystal's structure and ground state.", "In our tests on oxides, the gap in r²SCAN with a U missed measured ones by 0.5 eV on average, and was about as often too wide as too narrow.", "r²SCAN+U can choose the wrong magnetic order, or give one to a crystal that really has none."], "caution": "Some of these results are doubtful; see the notes after them.", "structure": {"cell": {"a": 4.78, "b": 5.791, "c": 9.737, "beta": 91.52}, "sites": [["Co", "1a", 0, 0, 0], ["Co", "1a", 0.4108, 0, 0.5078], ["Co", "1b", 0.5277, 0.5, 0.0488], ["V", "1b", 0.9307, 0.5, 0.5476], ["P", "1a", 0.5573, 0, 0.1809], ["P", "1a", 0.8743, 0, 0.6846], ["P", "1b", 0.0712, 0.5, 0.8702], ["P", "1b", 0.3434, 0.5, 0.3698], ["O", "1a", 0.1853, 0, 0.6724], ["O", "1a", 0.2422, 0, 0.1513], ["O", "1a", 0.6194, 0, 0.3318], ["O", "1a", 0.7983, 0, 0.838], ["O", "1b", 0.1213, 0.5, 0.7113], ["O", "1b", 0.3011, 0.5, 0.2169], ["O", "1b", 0.6572, 0.5, 0.4096], ["O", "1b", 0.7588, 0.5, 0.8872], ["O", "2c", 0.1893, 0.298, 0.4434], ["O", "2c", 0.2255, 0.2937, 0.9384], ["O", "2c", 0.7025, 0.2078, 0.1055], ["O", "2c", 0.7299, 0.2116, 0.6128]], "relaxed_in": "r²SCAN+U (U = 2.3 eV on Co and 1 eV on V)", "starting_structure": "a calculated one from the Alexandria database"}, "values": {"sites": {"Co1": {"Vzz_1e21_V_per_m2": 7.1, "asymmetry": 0.02, "isotope": "59Co", "quadrupole_coupling_size_MHz": 72.1, "highest_NQR_line_MHz": 15.4}, "Co2": {"Vzz_1e21_V_per_m2": 9.57, "asymmetry": 0.26, "isotope": "59Co", "quadrupole_coupling_size_MHz": 97.2, "highest_NQR_line_MHz": 20.7}, "Co3": {"Vzz_1e21_V_per_m2": 18.0, "asymmetry": 0.42, "isotope": "59Co", "quadrupole_coupling_size_MHz": 183, "highest_NQR_line_MHz": 38.5}, "V": {"Vzz_1e21_V_per_m2": 3.14, "asymmetry": 0.22, "Vzz_axis": "towards a neighbouring O", "isotope": "51V", "quadrupole_coupling_size_MHz": 3.95, "highest_NQR_line_MHz": 0.842}, "P1": {"Vzz_1e21_V_per_m2": -3.58, "asymmetry": 0.43}, "P2": {"Vzz_1e21_V_per_m2": -2.1, "asymmetry": 0.09}, "P3": {"Vzz_1e21_V_per_m2": -2.21, "asymmetry": 0.96}, "P4": {"Vzz_1e21_V_per_m2": -3.45, "asymmetry": 0.24}, "O1": {"Vzz_1e21_V_per_m2": 8.66, "asymmetry": 0.34, "isotope": "17O", "quadrupole_coupling_size_MHz": 5.36, "highest_NQR_line_MHz": 1.57}, "O2": {"Vzz_1e21_V_per_m2": 9.19, "asymmetry": 0.22, "isotope": "17O", "quadrupole_coupling_size_MHz": 5.69, "highest_NQR_line_MHz": 1.69}, "O3": {"Vzz_1e21_V_per_m2": 8.95, "asymmetry": 0.12, "isotope": "17O", "quadrupole_coupling_size_MHz": 5.54, "highest_NQR_line_MHz": 1.66}, "O4": {"Vzz_1e21_V_per_m2": 8.8, "asymmetry": 0.05, "isotope": "17O", "quadrupole_coupling_size_MHz": 5.45, "highest_NQR_line_MHz": 1.63}, "O5": {"Vzz_1e21_V_per_m2": 8.7, "asymmetry": 0.14, "isotope": "17O", "quadrupole_coupling_size_MHz": 5.38, "highest_NQR_line_MHz": 1.61}, "O6": {"Vzz_1e21_V_per_m2": 9.4, "asymmetry": 0.01, "isotope": "17O", "quadrupole_coupling_size_MHz": 5.82, "highest_NQR_line_MHz": 1.75}, "O7": {"Vzz_1e21_V_per_m2": 9.26, "asymmetry": 0.15, "isotope": "17O", "quadrupole_coupling_size_MHz": 5.73, "highest_NQR_line_MHz": 1.71}, "O8": {"Vzz_1e21_V_per_m2": 9.1, "asymmetry": 0.1, "isotope": "17O", "quadrupole_coupling_size_MHz": 5.64, "highest_NQR_line_MHz": 1.69}, "O9": {"Vzz_1e21_V_per_m2": -6.79, "asymmetry": 0.99, "isotope": "17O", "quadrupole_coupling_size_MHz": 4.2, "highest_NQR_line_MHz": 1.11}, "O10": {"Vzz_1e21_V_per_m2": -8.7, "asymmetry": 0.6, "isotope": "17O", "quadrupole_coupling_size_MHz": 5.38, "highest_NQR_line_MHz": 1.52}, "O11": {"Vzz_1e21_V_per_m2": -8.18, "asymmetry": 0.93, "isotope": "17O", "quadrupole_coupling_size_MHz": 5.07, "highest_NQR_line_MHz": 1.35}, "O12": {"Vzz_1e21_V_per_m2": 8.8, "asymmetry": 0.74, "isotope": "17O", "quadrupole_coupling_size_MHz": 5.44, "highest_NQR_line_MHz": 1.5}}}, "ground_state": {"method": "r²SCAN+U", "program": "dft", "energy_above_hull_meV_per_atom": 78, "magnetic_order": "ferrimagnetic", "kind_of_order_is_decided_in_this_method": false}, "notes_on_the_results": {"notes": ["By Löwdin's projections, V's d orbitals hold 3.07 electrons, and dxy + dx²−y² − (dxz + dyz)/2 − dz² is +0.58, with z along the axis of Vzz. These counts move charge from anions to cations, so they compare only between sites with like neighbours, and to about 0.03 electron. A positive imbalance makes Vzz more positive, but uneven p orbitals, which aren't counted, often outweigh it.", "Where the asymmetry is near 1, Vzz's sign and axis say little.", "The remaining notes are on the crystal's structure and ground state.", "The electrons with a U may settle in several states, and this is the lowest that a search found in this cell."]}, "run_times": {"this_property": ["r²SCAN+U single point with electric field gradients (24 atoms, 168 k-points, spin-polarised): 1.8 min on 16 vCPUs (AMD EPYC).", "r²SCAN+U single point (24 atoms, 168 k-points, spin-polarised): 1.8 min on 16 vCPUs (AMD EPYC).", "Together these used 58 vCPU-minutes."]}}